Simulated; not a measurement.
{"formula": "SrCa2Ti2O7", "space_group": "I4/mmm", "property": "dielectric response", "method": {"name": "r²SCAN perturbation theory, at 0 K", "program": "dft"}, "notes": ["The indices and the reflectance, at normal incidence, hold well below the gap and above the vibrations, and the polarisability is by Clausius and Mossotti's relation. A single permittivity is a mean over directions, and the single index and the reflectance follow from the mean electronic permittivity. The principal indices are listed lowest first, and the birefringence is their spread.", "Tensors have x along a and y in the plane of a and b, and a Born tensor is that of the atom at its site's listed position, with a row for each direction of the field. An element's sites are numbered in the structure's order.", "The listed frequencies are harmonic, at Γ and transverse, with each degenerate set given once. Stability away from Γ wasn't calculated.", "The remaining notes are on the crystal's structure and ground state.", "The gap in r²SCAN is typically 20 to 30% too narrow, by our tests."], "caution": "Some of these results are doubtful; see the notes after them.", "structure": {"cell": {"a": 3.869, "c": 19.597}, "sites": [["Sr", "2a", 0, 0, 0], ["Ca", "4e", 0, 0, 0.1854], ["Ti", "4e", 0, 0, 0.3975], ["O", "2b", 0, 0, 0.5], ["O", "4e", 0, 0, 0.2998], ["O", "8g", 0, 0.5, 0.1013]], "relaxed_in": "r²SCAN", "starting_structure": "a calculated one, made by putting other elements into a structure from the Materials Project or the Crystallography Open Database and relaxing it with the learned potential PET-OMat"}, "values": {"static_permittivity": null, "electronic_permittivity": 4.94, "ionic_permittivity": null, "refractive_index": 2.22, "principal_refractive_indices": [2.212, 2.228, 2.228], "birefringence": 0.016, "reflectance_below_the_gap": 0.144, "electronic_polarisability_Å3_per_formula_unit": 19.9, "static_permittivity_tensor": null, "electronic_permittivity_tensor": [[4.97, 0, 0], [0, 4.97, 0], [0, 0, 4.89]], "born_charges_e": [{"site": "Sr", "mean": 2.47, "tensor": [[2.56, 0, 0], [0, 2.56, 0], [0, 0, 2.29]]}, {"site": "Ca", "mean": 2.49, "tensor": [[2.29, 0, 0], [0, 2.29, 0], [0, 0, 2.9]]}, {"site": "Ti", "mean": 6.55, "tensor": [[6.83, 0, 0], [0, 6.83, 0], [0, 0, 5.98]]}, {"site": "O1", "mean": -2.95, "tensor": [[-2.05, 0, 0], [0, -2.05, 0], [0, 0, -4.74]]}, {"site": "O2", "mean": -2.71, "tensor": [[-1.93, 0, 0], [0, -1.93, 0], [0, 0, -4.27]]}, {"site": "O3", "mean": -3.05, "tensor": [[-5.45, 0, 0], [0, -1.99, 0], [0, 0, -1.69]]}], "infrared_active_frequencies_cm-1": [50, 110, 170, 204, 215, 241, 298, 313, 525, 574, 710], "permittivity_that_each_adds": null, "other_optical_frequencies_cm-1": [71, 151, 205, 230, 263, 275, 281, 293, 503, 565, 688], "highest_polar_longitudinal_frequency_cm-1": 791}, "ground_state": {"method": "r²SCAN", "program": "dft", "energy_above_hull_meV_per_atom": 21, "magnetic_order": "none"}, "notes_on_the_results": {"notes": ["The static permittivity is too unsure to count as a result. It rests on a polar vibration so soft, at 50 cm⁻¹, that a small error in the forces would change it by more than a fifth. As calculated, the static permittivity would be 405 in the plane of a and b and 30.7 along c, with a mean of 280. The polar vibrations' mean frequency, weighted by what each adds and taken over inverse squares, is only roughly 53 cm⁻¹.", "The lowest optical vibration's kinetic energy is 58% O and 40% Ca, and the highest one's 95% O.", "The structure's symmetry forbids piezoelectricity."], "on_the_method": {"known_error": "In our tests against measurements, in r²SCAN, electronic permittivities under 5, in transition metals' compounds, were typically 10% off (4 crystals)."}}, "run_times": {"this_property": ["r²SCAN DFPT Γ-point phonons, permittivity and Born charges with their ground state (12 atoms, 100 k-points, further k-points of its own for the field's response): 21 s on 16 vCPUs (AMD EPYC)."]}}